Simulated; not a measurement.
{"formula": "Tl2MnSnSe4", "space_group": "I-42m", "property": "orbital make-up of the electronic states", "method": {"name": "r²SCAN+rVV10, with Löwdin's projections of the states", "program": "our DFT code", "known_error": "In our tests on 61 crystals, our DFT code and VASP agreed within 0.05 eV on a centre and 1 point on a share nine times in ten, but another choice of orbitals often changes a share by 10 to 60% of itself, and typically moves a centre by 0.1 eV, or by 0.3 for an early metal's d and 0.7 for a metal's p."}, "notes": ["Our DFT code projects the states on free atoms' orbitals, made orthogonal by Löwdin's method, and our own script averages over energy, so counts and shares are approximate.", "A shell's centre is the mean energy of the middle 80% of its filled states, over all its element's atoms, and its marks are the means around their 10% and 90% points. Its count includes its share of the bonds, so a formally empty shell has one too.", "Energies are from the valence-band top, and states are counted down to −12 eV, or −17 for Tl 6s, Tl 6p, Sn 5s, Sn 5p and Se 4p. A shell may have gaps between its marks, so its centre is a mean and needn't be a level. Weight in a distant band can pull a mark far out, and the centre too.", "The shares of the highest filled and the lowest empty state are means over any states that are degenerate with them. Those within 0.3 eV can differ, since a flatter band nearby can outweigh that state.", "The rest of the states lies in shells that aren't named, such as most elements' outer s, or in no orbital, as between the atoms. Most metals' empty p shells aren't projected on, so their neighbours' counts and shares take in part of that weight.", "These states are calculated without spin–orbit coupling, which would split Se 4p, Sn 5p and Tl 6p.", "The remaining notes are on the crystal's structure and ground state.", "Without a U, the gap in r²SCAN+rVV10 of a compound with moments on an open d shell can be several times too narrow.", "With spin–orbit coupling a gap in r²SCAN+rVV10 is usually too narrow, so it needn't be nearer the real one than the gap without.", "r²SCAN+rVV10 can choose the wrong magnetic order, or give one to a crystal that really has none."], "caution": "The crystal's structure or ground state is in some doubt; see the notes after the results.", "values": {"filled_shells": {"Tl 6s": {"electrons_per_atom": 1.8, "centre_eV": -4.65, "lower_mark_eV": -6.5, "upper_mark_eV": -1.2}, "Tl 6p": {"electrons_per_atom": 1.0, "centre_eV": null, "lower_mark_eV": null, "upper_mark_eV": -1.5}, "Mn 3d": {"electrons_per_atom": 5.3, "centre_eV": -2.86, "lower_mark_eV": -3.8, "upper_mark_eV": -1.0}, "Sn 5s": {"electrons_per_atom": 1.3, "centre_eV": -8.24, "lower_mark_eV": -13.6, "upper_mark_eV": -5.8}, "Sn 5p": {"electrons_per_atom": 2.1, "centre_eV": null, "lower_mark_eV": null, "upper_mark_eV": -2.3}, "Se 4p": {"electrons_per_atom": 4.6, "centre_eV": -2.39, "lower_mark_eV": -5.2, "upper_mark_eV": -0.8}}, "shares_within_0.3_eV_of_the_valence_band_top_percent": {"Se 4p": 67, "Tl 6s": 20, "Mn 3d": 9, "Tl 6p": 1, "the rest": 2}, "shares_within_0.3_eV_of_the_conduction_band_bottom_percent": {"Tl 6p": 68, "Se 4p": 9, "Sn 5p": 4, "Sn 5s": 3, "Mn 3d": 3, "Tl 6s": 1, "the rest": 13}, "shares_of_the_highest_filled_state_percent": {"Se 4p": 67, "Tl 6s": 26, "Mn 3d": 6, "the rest": 1}, "shares_of_the_lowest_empty_state_percent": {"Tl 6p": 78, "Sn 5p": 4, "Mn 3d": 2, "Se 4p": 2, "the rest": 15}}, "structure": {"cell": {"a": 8.057, "c": 6.711}, "sites": [["Tl", "4c", 0, 0.5, 0], ["Mn", "2a", 0, 0, 0], ["Sn", "2b", 0, 0, 0.5], ["Se", "8i", 0.1702, 0.1702, 0.253]], "relaxed_in": "r²SCAN+rVV10", "starting_structure": "a calculated one, made by putting other elements into a structure from the Materials Project or the Crystallography Open Database and relaxing it with the learned potential PET-OMat"}, "ground_state": {"method": "r²SCAN+rVV10", "program": "our DFT code", "energy_above_hull_meV_per_atom": 0, "magnetic_order": "antiferromagnetic"}, "notes_on_the_results": {"notes": ["Part of Tl 6p lies far down, among the s bands, which pull its lower mark down to −13.0 eV, and can pull its centre too, which comes out at −4.68 eV, so neither is given as a value.", "Part of Sn 5p lies far down, among the s bands, which pull its lower mark down to −12.8 eV, and can pull its centre too, which comes out at −5.45 eV, so neither is given as a value.", "The remaining notes are on the crystal's structure and ground state.", "In its magnetic order, a distortion shifts atoms by up to 0.01 Å, which is averaged out in the structure that is given."]}, "run_times": {"this_property": ["Our DFT code, r²SCAN+rVV10 single point with density of states (16 atoms, 75 k-points, 486-point k-mesh for the density of states, spin-polarised): 3.1 min on 16 vCPUs (Intel Xeon)."]}}